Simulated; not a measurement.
{"formula": "TlCuGa2Br8", "space_group": "P-3", "property": "effective masses", "method": {"name": "r²SCAN+rVV10 without spin–orbit coupling or phonons, as the bare bands' conductivity masses, averaged over each edge's carriers at 300 K", "program": "The DFT code and BoltzTraP2 26.3.1"}, "notes": ["A carrier's mass is the harmonic mean over directions.", "The distance to the next band is the least at one k-point, among the states within 0.1 eV of the edge.", "The remaining notes are on the crystal's structure and ground state.", "r²SCAN binds monovalent Cu in halides too weakly against divalent Cu and the metal, by 0.3 to 0.5 eV for each Cu atom in our tests against measurement. So it makes the real CuCl, CuBr and CuI unstable, and halides with less Cu too stable.", "r²SCAN+rVV10 puts Cu's and Ag's filled d levels too high, so such a compound's gap is typically 1 to 2 eV too narrow, and can close."], "caution": "Some of these results are doubtful; see the notes after them.", "structure": {"cell": {"a": 6.55, "c": 9.254}, "sites": [["Tl", "1a", 0, 0, 0], ["Cu", "1b", 0, 0, 0.5], ["Ga", "2d", "1/3", "2/3", 0.2528], ["Br", "2d", "1/3", "2/3", 0.0006], ["Br", "6g", -0.0042, 0.3204, 0.3295]], "relaxed_in": "r²SCAN+rVV10", "starting_structure": "a calculated one from the Alexandria database"}, "values": {"electron_mass_mₑ": 0.42, "electron_masses_by_direction_mₑ": {"in the ab plane": 0.41, "along c": 0.43}, "electron_density_of_states_mass_mₑ": 0.4, "effective_density_of_conduction_states_at_300_K_per_cm3": 6.4e+18, "conduction_bottom_at": "Γ", "distance_to_the_next_conduction_band_eV": 0.72, "hole_mass_mₑ": 11, "hole_masses_by_direction_mₑ": {"in the ab plane": 12, "along c": 8.9}, "hole_density_of_states_mass_mₑ": 17, "effective_density_of_valence_states_at_300_K_per_cm3": 1.8e+21, "valence_top_at": "M", "distance_to_the_next_valence_band_eV": 0.0}, "ground_state": {"method": "r²SCAN+rVV10", "program": "dft", "energy_above_hull_meV_per_atom": 29, "magnetic_order": "none"}, "notes_on_the_results": {"notes": ["The gap of these bands, 1.83 eV, is well under HSE06's with spin–orbit coupling, 3.15, so their edges may be other states than the real ones, or have other shapes."], "on_the_method": {"known_error": "We have no test on bands as narrow as its holes', whose masses depend strongly on the functional, and whose real carriers often hop as small polarons."}}, "run_times": {"this_property": ["r²SCAN+rVV10 single point with band energies, 5 runs (12 atoms, 24 k-points): from 6 s (bands at 38 k-points) to 32 s (bands at 320 k-points) on 16 vCPUs (Intel Xeon), summing to 95 s.", "r²SCAN+rVV10 single point with band energies (12 atoms, 24 k-points, bands at 3 k-points): 8 s on 4 vCPUs (Intel Xeon).", "BoltzTraP2, band interpolation and Boltzmann transport (12 atoms, 3 bands, 425 irreducible k-points): 15 s on 4 vCPUs (AMD EPYC).", "Together these used 27 vCPU-minutes."]}}